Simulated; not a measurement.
{"formula": "K3Ni(CO3)(PO4)", "space_group": "Pmmn", "property": "relaxed structure and formation energy", "method": {"name": "r²SCAN+U (U = 2.4 eV on Ni)", "program": "dft", "known_error": "On oxides and halides with a U in our tests, it missed measured formation enthalpies by 0.03 eV per atom and volumes by 1% on average. Its competing phases and elements may have used any of our builds. Put on one zero, their energies agreed within 0.13 meV per atom in nine of ten, but about one magnetic run in fifty ended in another state."}, "notes": ["A learned potential took the relaxation's first steps, and DFT finished it. No distortion of lower symmetry was looked for, except any that an order of spins or orbitals brings, so the crystal may be unstable against one.", "The hull is built from a list of measured and predicted phases of these elements, in the same method. Most of those were relaxed by a learned potential and then loosely by DFT, which in a few left the potential's cell as it was.", "The energies of the metals with a U, and of O₂, F₂ and Cl₂, each have a shift that is fitted to measured formation enthalpies.", "A label such as K1 counts that element's sites, in the structure's order.", "The formation energy is relative to bcc K, Ni's fitted energy, graphite, black P (measured enthalpies usually start from red P or else from white P, which lies higher) and O₂'s fitted energy.", "Its gap is called direct or indirect in the zone of the magnetic cell, which is twice as large as the crystal's primitive cell and folds its bands.", "In our tests on oxides of divalent Mn or Ni, the gap in r²SCAN with a U was mostly too narrow, by up to 1.8 eV.", "r²SCAN+U can choose the wrong magnetic order, or give one to a crystal that really has none."], "structure": {"origin_choice": 2, "cell": {"a": 5.568, "b": 6.727, "c": 9.433}, "sites": [["K", "2a", 0.25, 0.25, 0.0685], ["K", "4e", 0.25, 0.5107, 0.7011], ["Ni", "2b", 0.25, 0.75, 0.3451], ["C", "2b", 0.25, 0.75, 0.0815], ["P", "2a", 0.25, 0.25, 0.4184], ["O", "2b", 0.25, 0.75, 0.9464], ["O", "4e", 0.25, 0.0645, 0.3217], ["O", "4f", 0.0229, 0.25, 0.5114], ["O", "4f", 0.552, 0.25, 0.8457]], "relaxed_in": "r²SCAN+U (U = 2.4 eV on Ni)", "before_relaxation": {"source": "a calculated one from the Alexandria database", "space_group": "Pmmn", "origin_choice": 2, "cell": {"a": 5.637, "b": 6.875, "c": 9.52}, "sites": [["K", "2a", 0.25, 0.25, 0.0693], ["K", "4e", 0.25, 0.5106, 0.701], ["Ni", "2b", 0.25, 0.75, 0.347], ["C", "2b", 0.25, 0.75, 0.0827], ["P", "2a", 0.25, 0.25, 0.4189], ["O", "2b", 0.25, 0.75, 0.9477], ["O", "4e", 0.25, 0.0663, 0.3226], ["O", "4f", 0.0238, 0.25, 0.5121], ["O", "4f", 0.5525, 0.25, 0.8443]]}}, "values": {"formation_energy_eV_per_atom": -2.129, "energy_above_hull_meV_per_atom": 0, "band_gap_eV": 4.35, "gap_is_direct": false, "least_direct_gap_eV": 4.36, "density_g_per_cm3": 3.11, "volume_Å3_per_atom": 13.59, "magnetic_order": "antiferromagnetic", "kind_of_order_is_decided_in_this_method": true, "net_moment_μB_per_formula_unit": 0.0, "dimensions_of_bonding": 3, "is_polar": false, "nearest_neighbours_Å": {"C–O": 1.27, "P–O": 1.54, "Ni–O": 2.03, "K–O": 2.69}, "neighbours": {"K1": "6 O (2 at 2.69, 2 at 2.70 and 2 at 2.79 Å) and 4 C (2 at 3.12 and 2 at 3.37 Å) [6 more O at 3.55 to 3.63 Å]", "K2": "9 O at 2.79 to 2.99 Å", "Ni": "6 O (2 at 2.03, 2 at 2.11 and 2 at 2.13 Å) [NiO₆ octahedron, angles 63 to 100°]", "C": "3 O (1 at 1.27 and 2 at 1.30 Å) and 4 K (2 at 3.12 and 2 at 3.37 Å)", "P": "4 O (2 at 1.54 and 2 at 1.55 Å)", "O1": "1 C at 1.27 Å and 4 K (2 at 2.79 and 2 at 2.82 Å)", "O2": "1 P at 1.55 Å, 1 Ni at 2.13 Å (P–O–Ni 138°) and 3 K (1 at 2.70 and 2 at 2.82 Å)", "O3": "1 P at 1.54 Å, 1 Ni at 2.03 Å (P–O–Ni 173°) and 4 K (2 at 2.81 and 2 at 2.99 Å)", "O4": "1 C at 1.30 Å, 1 Ni at 2.11 Å (C–O–Ni 90°) and 3 K (1 at 2.69 and 2 at 2.79 Å)"}, "shortest_distances_of_other_pairs_Å": {"K–P": 3.19, "K–K": 3.22, "K–Ni": 3.32}, "lowest_mixture_of_other_formulas": [{"formula": "KNiPO4", "space_group": "R-3", "share_of_atoms": 0.538, "formation_energy_eV_per_atom": -2.231, "structure_is_from": "OQMD"}, {"formula": "K2CO3", "space_group": "P2_1/c", "share_of_atoms": 0.462, "formation_energy_eV_per_atom": -1.988, "structure_is_from": "the Materials Project"}], "energy_above_that_mixture_meV_per_atom": -9}, "notes_on_the_results": {"notes": ["Through its 6 O, Ni shares an edge with 1 C, and corners with 4 P. Through its 3 O, C shares an edge with 1 Ni. Through its 4 O, P shares corners with 4 Ni. That count leaves out K.", "The KNiPO₄ in the mixture lies 28 meV per atom below a measured form, which is in space group Pna2_1 (COD 1530305).", "No other structure of this formula was found to lie lower.", "Occupations of the d shells' natural orbitals, out of 1 for each spin, with U = 2.4 eV on Ni: Ni, majority 1.00 × 5 and minority 1.00 × 3, 0.13, 0.12."]}, "run_times": {"relaxation_and_ground_state": ["The learned potential PET-OMat, first guess at the structure, which DFT may not use (26 atoms): 8 s on 4 vCPUs (Intel Xeon).", "r²SCAN+U single point, 6 runs (26 atoms): from 16 s (24 k-points, light settings) to 37 s (32 k-points, spin-polarised, light settings) on 4 vCPUs (Intel Xeon), summing to 2.9 min.", "r²SCAN+U single point, 8 runs (spin-polarised): from 7 s (52 atoms, 12 k-points, light settings) to 36 s (26 atoms, 120 k-points) on 16 vCPUs, summing to 2.4 min.", "r²SCAN+U relaxation (26 atoms, 36 k-points, spin-polarised, 7 steps): 11 s on 16 vCPUs (AMD EPYC).", "r²SCAN+U single point with band energies, 2 runs (52 atoms, 60 k-points, spin-polarised): 90 s (bands at 29 k-points) and 93 s (bands at 90 k-points) on 16 vCPUs.", "Together these used 1.7 vCPU-hours."]}}